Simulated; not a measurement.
{"film": "amorphous GeS₂", "gas": "Cl₂", "method": "Plane-wave PAW DFT in VASP 6.6.1, at Γ, in fixed periodic cells with one neutral molecule or atom of the gas. The learned potential PET-MAD-S 1.6, with D3, proposed the sites and paths, and chose the optimiser's steps. Any structure here was then relaxed on r²SCAN+rVV10's own forces, with a cutoff of 400 eV and VASP's standard PAW datasets for most non-metals. Those settings also gave the vibrations, and leave multiple bonds such as N₂'s about 1% too long. Energies are single points at those structures, with more accurate datasets and a cutoff of 600 eV, in r²SCAN+rVV10, rev-vdW-DF2, PBE0-D3(BJ) and r²SCAN. The last lacks long-range dispersion, and any of them may prefer another site or path than the first's. Spin is assumed to be absent. Energies have no zero-point or thermal term, unless they say so.", "cells": "The film is modelled by 6 periodic cells, with no surface, which were chosen from 10 for a low energy and a wide gap. First a learned NEP potential quenched them from the melt at a median of about 0.5 K/ps under 0.3 GPa, and the learned PET-MAD-S 1.6 annealed those. r²SCAN, in an earlier build of our DFT code, then aged each by keeping whichever of over 100 local disturbances lowered it, and r²SCAN+rVV10 relaxed it to zero stress. This case tried 5 of them, with their atoms relaxed again in VASP.", "check_against_measurements": "This case has no verdict of its own. r²SCAN+rVV10's medians, with zero-point energy, were compared with measurements by marks that were set beforehand. Plain, melt-quenched amorphous SiO₂ passes, against silica glass. For He, Ne, H₂, O₂, Ar and N₂ the barriers to diffusion are off by 0.11 eV (14%) on average, and the permeabilities, at 200 to 1,000 °C, by a factor of 5. With Kr too, the permeabilities' activation energies are off by 0.16 eV (19%). Ar's barriers are too high, and O₂'s and N₂'s too low. SiO₂ of ordinary density that was built by bond switching is too open: its permeabilities are about 30 times too high, and their activation energies just miss their mark of 25%. A looser set of four barriers to diffusion, whose real films may differ from these cells, is off by 44%, and misses its mark of 35%. He's in amorphous ZrSiO₄ is within 1%, and water's is too low by under 10% in SiO₂ and by about a quarter in porous SiCOH, but H₂'s in hydrogenated carbon is six times too high. Against membranes that probably have pores or defects, with no mark, the activation energies of He and H₂ in SiC:H are six to eight times too high, and in the most methylated SiCOH, He's is about 20% too high and CO₂'s a third of the measured one. So a deposited film may pass a gas far more easily than these cells do.", "known_errors": "These are of the barrier to permeation in r²SCAN+rVV10, with percentages of the values' mean size. A case's cells scatter by 0.42 eV (37%) on average, as a standard deviation, so a median of five is itself rough. In cells of 22 films, nearly all of light elements, eight k-points or single points in a second code (our DFT code) each moved it by under 0.01 eV (under 1%) on average. Relaxing at the final settings moved it by 0.02 eV (1%), mostly through one cell that fell by a fifth. In the learned potential, eight copies of the cell with one molecule lowered it by 0.04 eV (3%) on average, and by up to 0.12 eV, in the 20 that converged. A harder search from another seed gave the same value, to 0.03 eV, in 24 of 28 cells, a lower one in two, a higher one in one, and no path in one. ", "film_alone": {"atoms_in_a_cell": {"Ge": 34, "S": 68}, "density_g_per_cm3": 2.72, "median_gap_at_Γ_eV": {"r²SCAN+rVV10": 1.5, "rev-vdW-DF2": 1.31, "PBE0-D3(BJ)": 2.79, "r²SCAN": 1.51}}, "definitions": "A cell's path is the lowest that was found on which the gas can go on without end, in any one direction, through the periodic film. A window is a narrow place between two voids, and a top is a maximum of the energy along a path. The barrier to permeation is the highest top's energy minus the free gas's, and is negative where the whole path lies below that. The barrier to diffusion is that top's energy minus the cell's lowest site's, for a gas that has come to equilibrium among the sites. The gas has to stay whole, with no new covalent bond, though it may bind to a metal's ion, and H₂O, NH₃, HF and H₂ to any cation. Nothing here includes pinholes, cracks, grain boundaries, pores wider than a cell or transport after a reaction, any of which can carry far more in a real film. The potential searched the windows, dropping any hop in which the gas reacts, and it alone shows that a path joins up. DFT converged those of its tops that could be the highest, and their rivals, and then relaxed to both sides of the highest. A ring is a loop of the film's bonds at that top. The gas is followed in straight lines from the top to the minima on both sides, and may cross the smallest ring well before or after the top, which counts only if that ring is still whole. A larger ring is also named if one was found around the gas at the top. A top's lowest vibration is taken for the one along the path, and is left out. The gas's vibrations are harmonic, with the film held. One whose force constant is negative or under 0.05 eV/Å² is listed as soft, and is raised to that wherever it's used. The film's strain energy is that of its atoms as they stand, with the gas taken away, minus the relaxed film's. Two of the film's atoms count as bonded up to 0.33 Å beyond their covalent radii's sum, but not a metal to a metal, Si or Ge, nor two cations that only share an edge. A bond is listed as broken or made only if their distance also changes by more than 0.5 Å.", "cells_with_a_value": 5, "doubts": ["Some of these results are doubtful; see the notes after them."], "median_barrier_to_permeation_eV": {"r²SCAN+rVV10": 0.59, "rev-vdW-DF2": 0.55, "PBE0-D3(BJ)": 0.52, "r²SCAN": 1.04}, "methods_with_dispersion_agree_on_that": {"on_the_sign": true, "spread_eV": 0.07, "as_a_percent_of_r²SCAN+rVV10's": 12}, "median_barrier_to_diffusion_eV": {"r²SCAN+rVV10": 1.33, "rev-vdW-DF2": 1.31, "PBE0-D3(BJ)": 1.13, "r²SCAN": 1.29}, "r²SCAN+rVV10's_medians_with_the_gas's_zero-point_energy_eV": {"permeation": 0.62, "diffusion": 1.33}, "rough_permeability": {"about": "By transition-state theory at each cell's highest top alone: (kT/h) × (q_top/q_gas) × exp(−E/kT) × L²/(3V) ÷ RT. E is the barrier to permeation with no zero-point energy, L the path's repeat and V the cell's volume. q_top is the partition function of the gas's vibrations there, less the lowest, and q_gas the free ideal gas's in a unit volume, both from the bottoms of their wells. Every method takes r²SCAN+rVV10's vibrations. For a dilute gas, the flux through a film is this times the difference in pressure, divided by the thickness. It leaves out other paths and tops, tunnelling, the film's own motion and any change in the film on heating. It's therefore uncertain by a power of ten at best, and by many where the barrier is high, the film is cold or the cells differ. At 25 °C the median cell's lowest site would be half full at about 1e3 Pa, above which the gas isn't dilute and this may not hold.", "median_log10_of_mol_per_m_s_Pa": {"25 °C": {"r²SCAN+rVV10": -26.6, "rev-vdW-DF2": -25.8, "PBE0-D3(BJ)": -25.4, "r²SCAN": -34.1}, "200 °C": {"r²SCAN+rVV10": -22.6, "rev-vdW-DF2": -22.1, "PBE0-D3(BJ)": -21.8, "r²SCAN": -27.4}, "400 °C": {"r²SCAN+rVV10": -20.5, "rev-vdW-DF2": -20.2, "PBE0-D3(BJ)": -20.0, "r²SCAN": -23.9}}, "r²SCAN+rVV10's_in_each_cell": {"25 °C": [-30.2, -33.7, -23.8, -19.9, -26.6], "200 °C": [-24.8, -27.1, -20.7, -18.2, -22.6], "400 °C": [-22.0, -23.7, -19.1, -17.3, -20.5]}}, "by_cell": {"cell 1": {"search": "The potential tried 75 windows and relaxed 120 hops among 109 sites, in 67,117 force calls. The path repeats after 13.9 Å. DFT was run at 8 of its 12 tops, and at 4 of rival paths. It found a dip beside the highest, and so searched on beyond that.", "highest_top": {"energy_above_the_free_gas_eV": {"r²SCAN+rVV10": 0.81, "rev-vdW-DF2": 0.75, "PBE0-D3(BJ)": 0.82, "r²SCAN": 1.22}, "r²SCAN+rVV10": {"it_is": "a converged saddle", "zero-point_energy_above_the_free_gas's_eV": 0.03, "gas's_wavenumbers_per_cm": [80, 90, 120, 150, 520], "gas's_bonds_Å": [1.981], "nearest_contacts_Å": "Cl···S 3.06, Cl···S 3.09, Cl···S 3.22, Cl···S 3.26, Cl···S 3.28, Cl···S 3.32", "gas's_Bader_charge": -0.06, "from_its_centre_to_the_untouched_film's_nearest_atom_Å": 1.91, "film's_largest_move_Å": "S 1.79", "film's_strain_energy_eV": 1.06, "film's_bonds_changed": "none", "gas's_atoms_from_its_centre_Å": "Cl 0.16 -0.94 0.25; Cl -0.16 0.94 -0.25", "film's_atoms_within_4_Å_of_that_centre": "S -3.05 -1.09 -0.33; S 3.01 -0.26 -1.20; S 2.15 0.67 2.35; Ge 3.58 0.85 0.68; S -1.32 -0.48 -3.47; S -2.54 2.41 -1.50; S -1.14 2.12 2.95; S 0.12 -3.95 -0.46"}}, "barrier_to_diffusion_eV": {"r²SCAN+rVV10": 1.33, "rev-vdW-DF2": 1.31, "PBE0-D3(BJ)": 1.24, "r²SCAN": 1.29}, "the_step_across_that_top_in_r²SCAN+rVV10": {"gas's_move_Å": 1.5, "film's_largest_move_Å": 1.4, "smallest_ring_found_that_the_gas_passes_through": "our search found none, but can miss a large one", "top_above_the_minima_on_its_two_sides,_at_the_relaxations'_settings_eV": [0.15, 0.1]}}, "cell 2": {"search": "The potential tried 73 windows and relaxed 91 hops among 81 sites, in 54,118 force calls. The path repeats after 20.4 Å. DFT was run at 1 of its 15 tops, and at 6 of rival paths.", "highest_top": {"energy_above_the_free_gas_eV": {"r²SCAN+rVV10": 1.01, "rev-vdW-DF2": 0.97, "PBE0-D3(BJ)": 0.95, "r²SCAN": 1.46}, "r²SCAN+rVV10": {"it_is": "a converged saddle", "zero-point_energy_above_the_free_gas's_eV": 0.03, "gas's_wavenumbers_per_cm": [110, 130, 170, 200, 430], "gas's_bonds_Å": [2.016], "nearest_contacts_Å": "Cl···S 2.82, Cl···S 2.89, Cl···S 3.03, Cl···S 3.09, Cl···S 3.12, Cl···S 3.28", "gas's_Bader_charge": -0.15, "from_its_centre_to_the_untouched_film's_nearest_atom_Å": 2.29, "film's_largest_move_Å": "S 0.68", "film's_strain_energy_eV": 0.74, "film's_bonds_changed": "none", "gas's_atoms_from_its_centre_Å": "Cl 0.12 0.32 0.95; Cl -0.12 -0.32 -0.95", "film's_atoms_within_4_Å_of_that_centre": "S -0.07 -2.79 1.01; S -1.84 2.23 -1.11; Ge -2.21 -2.36 1.34; S 3.19 -0.85 -1.19; S -2.96 -0.33 1.86; S 2.87 1.53 1.39; S 0.59 0.84 -3.42; S 0.29 -0.19 3.79; Ge 0.79 -2.24 2.98; Ge -1.47 1.68 -3.22"}}, "barrier_to_diffusion_eV": {"r²SCAN+rVV10": 1.58, "rev-vdW-DF2": 1.55, "PBE0-D3(BJ)": 1.46, "r²SCAN": 1.6}, "the_step_across_that_top_in_r²SCAN+rVV10": {"gas's_move_Å": 2.5, "film's_largest_move_Å": 0.8, "smallest_ring_found_that_the_gas_passes_through": "our search found none, but can miss a large one", "top_above_the_minima_on_its_two_sides,_at_the_relaxations'_settings_eV": [0.52, 0.47]}}, "cell 3": {"search": "The potential tried 72 windows and relaxed 78 hops among 83 sites, in 42,713 force calls. The path repeats after 13.8 Å. DFT was run at 4 of its 11 tops, and at 3 of rival paths.", "highest_top": {"energy_above_the_free_gas_eV": {"r²SCAN+rVV10": 0.45, "rev-vdW-DF2": 0.37, "PBE0-D3(BJ)": 0.32, "r²SCAN": 0.88}, "r²SCAN+rVV10": {"it_is": "a structure that was relaxed across the path, where the energy was still rising", "zero-point_energy_above_the_free_gas's_eV": 0.02, "gas's_wavenumbers_per_cm": [50, 100, 110, 150, 500], "gas's_bonds_Å": [1.994], "nearest_contacts_Å": "Cl···S 3.04, Cl···S 3.28, Cl···S 3.36, Cl···S 3.38, Cl···S 3.73, Cl···S 3.75", "gas's_Bader_charge": -0.06, "from_its_centre_to_the_untouched_film's_nearest_atom_Å": 1.77, "film's_largest_move_Å": "S 1.53", "film's_strain_energy_eV": 0.82, "film's_bonds_changed": "none", "gas's_atoms_from_its_centre_Å": "Cl 0.00 -0.80 0.59; Cl 0.00 0.80 -0.59", "film's_atoms_within_4_Å_of_that_centre": "S 2.71 0.98 1.24; S -2.29 -1.32 -1.84; S -1.11 1.18 3.10; S 1.36 -2.49 -2.47; Ge -0.91 -2.81 -2.56; S -3.03 2.47 0.79"}}, "barrier_to_diffusion_eV": {"r²SCAN+rVV10": 0.92, "rev-vdW-DF2": 0.88, "PBE0-D3(BJ)": 0.72, "r²SCAN": 0.91}}, "cell 4": {"search": "The potential tried 71 windows and relaxed 36 hops among 78 sites, in 21,050 force calls. The path repeats after 20.7 Å. DFT was run at 3 of its 14 tops, and at 0 of rival paths.", "highest_top": {"energy_above_the_free_gas_eV": {"r²SCAN+rVV10": 0.23, "rev-vdW-DF2": 0.16, "PBE0-D3(BJ)": 0.16, "r²SCAN": 0.65}, "r²SCAN+rVV10": {"it_is": "a converged saddle", "zero-point_energy_above_the_free_gas's_eV": 0.02, "gas's_wavenumbers_per_cm": [70, 90, 120, 150, 510], "gas's_bonds_Å": [1.988], "nearest_contacts_Å": "Cl···S 3.08, Cl···S 3.14, Cl···S 3.33, Cl···S 3.36, Cl···S 3.48, Cl···S 3.71", "gas's_Bader_charge": -0.05, "from_its_centre_to_the_untouched_film's_nearest_atom_Å": 2.16, "film's_largest_move_Å": "S 0.91", "film's_strain_energy_eV": 0.44, "film's_bonds_changed": "none", "gas's_atoms_from_its_centre_Å": "Cl 0.04 0.99 0.05; Cl -0.04 -0.99 -0.05", "film's_atoms_within_4_Å_of_that_centre": "S -0.73 -0.38 2.96; S -1.92 0.28 -2.54; S 1.67 -1.26 -3.07; S 2.97 1.81 -1.40; Ge -0.12 -0.09 -3.83; S -0.87 -3.55 1.46; S 3.72 -1.27 0.40; Ge 3.85 0.93 0.37"}}, "barrier_to_diffusion_eV": {"r²SCAN+rVV10": 0.94, "rev-vdW-DF2": 0.97, "PBE0-D3(BJ)": 0.73, "r²SCAN": 1.02}, "the_step_across_that_top_in_r²SCAN+rVV10": {"gas's_move_Å": 3.8, "film's_largest_move_Å": 0.6, "smallest_ring_found_that_the_gas_passes_through": "Ge₉S₉", "top_above_the_minima_on_its_two_sides,_at_the_relaxations'_settings_eV": [0.78, 0.08]}}, "cell 5": {"search": "The potential tried 72 windows and relaxed 32 hops among 54 sites, in 24,408 force calls. The path repeats after 13.7 Å. DFT was run at 5 of its 12 tops, and at 5 of rival paths.", "highest_top": {"energy_above_the_free_gas_eV": {"r²SCAN+rVV10": 0.59, "rev-vdW-DF2": 0.55, "PBE0-D3(BJ)": 0.52, "r²SCAN": 1.04}, "r²SCAN+rVV10": {"it_is": "a converged saddle", "zero-point_energy_above_the_free_gas's_eV": 0.02, "gas's_wavenumbers_per_cm": [100, 110, 140, 140, 470], "gas's_bonds_Å": [2.005], "nearest_contacts_Å": "Cl···S 2.83, Cl···S 3.02, Cl···S 3.09, Cl···Ge 3.17, Cl···S 3.30, Cl···S 3.46", "gas's_Bader_charge": -0.12, "from_its_centre_to_the_untouched_film's_nearest_atom_Å": 2.57, "film's_largest_move_Å": "S 1.41", "film's_strain_energy_eV": 0.65, "film's_bonds_changed": "none", "gas's_atoms_from_its_centre_Å": "Cl -0.76 -0.38 -0.53; Cl 0.76 0.38 0.53", "film's_atoms_within_4_Å_of_that_centre": "S 1.08 1.84 -2.17; S 0.62 -2.96 0.99; Ge 3.04 0.90 -1.61; S -3.57 0.33 0.30; S 3.27 1.69 0.51; S 3.21 -1.34 -1.36; S -1.49 2.32 2.58"}}, "barrier_to_diffusion_eV": {"r²SCAN+rVV10": 1.35, "rev-vdW-DF2": 1.39, "PBE0-D3(BJ)": 1.13, "r²SCAN": 1.42}, "the_step_across_that_top_in_r²SCAN+rVV10": {"gas's_move_Å": 1.0, "film's_largest_move_Å": 0.5, "top_above_the_minima_on_its_two_sides,_at_the_relaxations'_settings_eV": [0.38, 0.43]}}}, "notes_on_the_results": {"doubts": ["The gas broke up or bonded to the film in 428 of the learned potential's 1366 relaxations to a site. Those runs are left out. Many starts force it into tight places, so that share isn't a likelihood. Such a reaction could hold it more tightly, or carry it through in another form. A path also has to go round any hop in which it reacts, which can make the barrier far higher.", "In r²SCAN+rVV10 the gas reacts with the film on its way down from cell 3's highest top. That top is still counted, but the gas wouldn't stay whole on that path.", "At cell 3's highest top, no saddle was accepted, and the energy was still rising along the proposed direction, so that value could be too low or too high.", "In cell 4, r²SCAN+rVV10 confirmed no saddle at 1 of the path's tops, and slid well aside and below the proposal there, so the value may be too low."]}, "run_times": ["r²SCAN+rVV10 relaxation and vibrations of the free gas, in VASP (2 atoms): 328 s on 16 vCPUs (AMD EPYC).", "single points in r²SCAN+rVV10, then rev-vdW-DF2, then r²SCAN, then PBE0-D3(BJ), in VASP, 16 runs (2 to 104 atoms): 321 to 9,187 s each on 16 vCPUs (AMD EPYC, Intel Xeon).", "r²SCAN+rVV10 relaxation of the film alone, in VASP, 12 runs (102 atoms): 590 to 6,692 s each on 16 vCPUs (AMD EPYC, Intel Xeon).", "the search for sites and paths with the learned potential PET-MAD-S 1.6, 5 runs (104 atoms): 2,947 to 7,411 s each on 16 vCPUs (AMD EPYC, Intel Xeon).", "r²SCAN+rVV10 relaxation of the gas at a site, in VASP, 20 runs (104 atoms): 417 to 2,326 s each on 16 vCPUs (AMD EPYC, Intel Xeon).", "r²SCAN+rVV10 search for the saddle at a top, in VASP, 40 runs (104 atoms): 895 to 15,450 s each on 16 vCPUs (AMD EPYC, Intel Xeon).", "r²SCAN+rVV10 relaxations from both sides of the highest top, in VASP, 5 runs (104 atoms): 3,491 to 5,277 s each on 16 vCPUs (AMD EPYC, Intel Xeon).", "single points in r²SCAN+rVV10, in VASP, 10 runs (102 atoms): 606 to 1,011 s each on 16 vCPUs (AMD EPYC, Intel Xeon).", "r²SCAN+rVV10 vibrations of the gas in the held film, in VASP, 10 runs (104 atoms): 2,154 to 4,691 s each on 16 vCPUs (AMD EPYC, Intel Xeon)."]}